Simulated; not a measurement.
{"formula": "PtZnBi", "space_group": "F-43m", "property": "relaxed structure and formation energy", "method": {"name": "r²SCAN", "program": "dft", "known_error": "On compounds other than oxides and halides in our tests, it missed measured formation enthalpies by 0.06 eV per atom and volumes by 1.6% on average. Its competing phases and elements may have used any of our builds. Put on one zero, their energies agreed within 0.13 meV per atom in nine of ten, but about one magnetic run in fifty ended in another state."}, "notes": ["A learned potential took the relaxation's first steps, and DFT finished it. No distortion of lower symmetry was looked for, except any that an order of spins or orbitals brings, so the crystal may be unstable against one.", "The values with spin–orbit coupling rest on a further run, with no atom moved. All the others leave it out. In our tests on four compounds of Pb, formation energies lay 0.12 eV per atom below measured enthalpies on average without the coupling, and 0.03 below with it.", "The hull is built from a list of measured and predicted phases of these elements, in the same method. Most of those were relaxed by a learned potential and then loosely by DFT, which in a few left the potential's cell as it was.", "In our tests the cohesive energies of 22 transition metals missed by 0.4 eV per atom on average, and a compound carries its elements' errors in proportion.", "Without spin–orbit coupling, which lowers free atoms of Tl, Pb, Bi and Po, the cohesive energy is too high.", "The states at the Fermi level are averaged over about 0.1 eV.", "The formation energy is relative to fcc Pt, hcp Zn and rhombohedral Bi.", "Our list of phases has no other structure of this formula, so none was compared."], "structure": {"cell": {"a": 6.355}, "sites": [["Pt", "4a", 0, 0, 0], ["Zn", "4c", 0.25, 0.25, 0.25], ["Bi", "4d", 0.75, 0.75, 0.75]], "relaxed_in": "r²SCAN", "before_relaxation": {"source": "a calculated one from the Alexandria database", "space_group": "F-43m", "cell": {"a": 6.425}, "sites": [["Pt", "4a", 0, 0, 0], ["Zn", "4c", 0.25, 0.25, 0.25], ["Bi", "4d", 0.75, 0.75, 0.75]]}}, "values": {"formation_energy_eV_per_atom": -0.289, "energy_above_hull_meV_per_atom": 133, "cohesive_energy_eV_per_atom": 3.43, "band_gap_eV": 0.0, "states_at_fermi_level_per_eV_per_atom": 0.32, "unenhanced_sommerfeld_coefficient_mJ_per_K2_per_mol_of_atoms": 0.75, "density_g_per_cm3": 12.15, "volume_Å3_per_atom": 21.39, "magnetic_order": "none", "formation_energy_with_spin_orbit_eV_per_atom": -0.214, "band_gap_with_spin_orbit_eV": 0.0, "states_at_fermi_level_with_spin_orbit_per_eV_per_atom": 0.31, "dimensions_of_bonding": 3, "is_polar": false, "nearest_neighbours_Å": {"Pt–Bi": 2.75, "Pt–Zn": 2.75}, "neighbours": {"Pt": "4 Zn at 2.75 Å and 4 Bi at 2.75 Å", "Zn": "4 Pt at 2.75 Å and 6 Bi at 3.18 Å", "Bi": "4 Pt at 2.75 Å and 6 Zn at 3.18 Å"}, "lowest_mixture_of_other_formulas": [{"formula": "PtZn", "space_group": "P4/mmm", "share_of_atoms": 0.667, "formation_energy_eV_per_atom": -0.632, "structure_is_from": "the Materials Project"}, {"formula": "Bi", "share_of_atoms": 0.333}], "energy_above_that_mixture_meV_per_atom": 133}, "notes_on_the_results": {"notes": ["No lower state came from starting with parallel spins."]}, "run_times": {"relaxation_and_ground_state": ["The learned potential PET-MAD, first guess at the structure, which DFT may not use (3 atoms): 13 s on 4 vCPUs (Intel Xeon).", "r²SCAN single point, 4 runs (3 atoms): from 4 s (8×8×8 k-mesh, light settings) to 6 s (8×8×8 k-mesh, spin-polarised, light settings) on 4 vCPUs (AMD EPYC), summing to 20 s.", "r²SCAN relaxation, 2 runs (3 atoms, 4 steps): 7 s (9×9×9 k-mesh) and 15 s (15×15×15 k-mesh) on 4 vCPUs.", "r²SCAN single point with band energies (3 atoms, 9×9×9 k-mesh, bands at 132 k-points): 8 s on 4 vCPUs (AMD EPYC).", "r²SCAN single point with density of states (3 atoms, 13×13×13 k-mesh): 10 s on 4 vCPUs (AMD EPYC).", "r²SCAN+SOC single point with density of states (3 atoms, 13×13×13 k-mesh): 9 s on 16 vCPUs (AMD EPYC).", "Together these used 7.3 vCPU-minutes."]}}